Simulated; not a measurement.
{"material": "amorphous GeSb₄Te₇", "nominal_atomic_percent": {"Ge": 8.33, "Sb": 33.33, "Te": 58.33}, "how_its_cells_were_made": "A learned potential (a NEP) cooled 6 melts of about 102 atoms (starting temperature 1200 K) at 2.1 to 6.3 K/ps, under 0.3 GPa, and another, PET-MAD, annealed them. VASP, in r²SCAN+rVV10 without spin, then relaxed each glass's atoms and volume at 0 K. The melts were cooled under a load, which was chosen to bring six trial glasses near their measured densities. So fast a quench leaves more disorder than a real glass has, and the composition may really crystallise or unmix.", "remarks": ["Some of these results are doubtful; see the notes after them."], "cell": "Number 5 of 5. One cell's values scatter about the glass's.", "atoms_in_the_cell": {"Ge": 9, "Sb": 34, "Te": 60}, "structure": {"method": "A learned potential's quench, last relaxed in r²SCAN+rVV10 by our DFT code.", "cubic_cell_side_angstrom": 15.341, "positions_angstrom": {"Ge": [[2.0, 7.16, 3.86], [4.45, 3.8, 4.37], [2.0, 2.23, 12.89], [6.04, 11.1, 11.37], [1.72, 7.99, 9.89], [5.98, 9.37, 14.7], [2.5, 9.0, 15.23], [9.5, 13.16, 4.32], [9.53, 10.75, 3.7]], "Sb": [[12.17, 7.57, 10.32], [10.54, 1.42, 3.38], [11.05, 2.61, 11.17], [13.51, 10.69, 14.3], [6.75, 14.13, 14.72], [13.71, 6.23, 8.2], [11.99, 14.16, 13.46], [3.77, 7.15, 12.13], [4.06, 5.93, 7.97], [4.13, 1.63, 8.74], [6.36, 5.8, 1.8], [8.73, 14.26, 11.13], [10.54, 4.25, 6.61], [5.49, 9.95, 7.96], [13.9, 10.62, 9.8], [3.08, 10.81, 3.5], [12.19, 12.25, 1.08], [8.9, 12.19, 15.16], [9.69, 7.08, 14.32], [9.88, 0.11, 7.44], [12.11, 4.23, 0.04], [7.34, 3.17, 0.97], [13.65, 9.87, 5.12], [5.2, 3.67, 14.38], [1.13, 13.47, 0.16], [14.39, 1.71, 2.34], [10.29, 9.03, 7.56], [5.48, 13.84, 2.96], [3.04, 1.62, 1.66], [14.1, 6.43, 12.23], [1.77, 0.24, 5.72], [15.09, 1.27, 9.74], [14.41, 13.69, 2.27], [13.82, 5.62, 3.92]], "Te": [[1.72, 0.04, 11.3], [8.68, 2.13, 5.87], [4.81, 7.22, 5.41], [12.16, 2.86, 8.49], [8.62, 14.38, 2.19], [0.69, 10.54, 0.92], [0.69, 5.63, 5.74], [4.75, 12.46, 0.56], [0.63, 12.42, 8.79], [6.88, 5.29, 4.57], [8.07, 10.3, 13.13], [2.39, 9.19, 5.71], [11.71, 14.49, 4.69], [12.8, 2.67, 4.78], [0.67, 5.49, 10.18], [5.71, 3.7, 7.55], [1.83, 6.67, 14.3], [14.9, 7.98, 2.67], [12.49, 7.22, 14.83], [4.19, 8.65, 1.89], [3.79, 10.14, 13.22], [0.54, 1.11, 15.2], [1.62, 2.52, 7.81], [11.45, 11.62, 12.32], [6.19, 6.87, 13.69], [5.99, 13.77, 11.96], [12.22, 15.29, 10.85], [9.26, 7.12, 1.84], [5.43, 11.63, 4.77], [11.92, 7.25, 6.0], [4.18, 1.05, 14.0], [11.89, 9.91, 2.74], [2.57, 14.33, 3.05], [0.2, 9.29, 11.78], [11.89, 11.35, 6.95], [13.42, 3.5, 12.53], [9.32, 0.34, 13.48], [15.3, 12.23, 4.53], [1.61, 2.55, 4.05], [10.75, 4.92, 2.67], [9.97, 5.84, 10.7], [7.79, 10.4, 1.73], [3.67, 11.26, 9.6], [11.96, 1.26, 0.74], [6.5, 3.67, 11.83], [8.73, 5.9, 8.22], [3.86, 4.29, 11.12], [8.42, 9.15, 5.43], [5.81, 1.8, 3.05], [9.44, 4.29, 14.02], [8.07, 1.07, 9.46], [8.0, 13.58, 6.39], [15.08, 8.74, 7.95], [14.87, 4.41, 1.5], [14.42, 14.53, 7.89], [3.56, 4.81, 1.97], [14.84, 12.97, 13.18], [4.47, 15.26, 6.49], [5.84, 7.54, 9.52], [7.76, 11.01, 9.31]]}}, "density": {"method": "The volume that VASP's r²SCAN+rVV10 gave after the learned potential's quench.", "known_error": "It was about 4% under the measured density in 32 chalcogenide glasses and films.", "g_per_cm3": 5.73}, "thermal_conductivity": {"method": "Calculated by the harmonic theory of Allen and Feldman, in r²SCAN+rVV10 without spin, by our plane-wave PAW DFT code. That relaxed the cell's atoms again at its volume, to 0.003 eV/Å, and found its force constants by perturbation theory, at 300 eV and Γ. They were interpolated to 4×4×4 wavevectors. The long-ranged forces of the Born charges are left out in this cell, where the filled and empty levels at that k-point, which may be a defect's, lie within 0.5 eV, and the levels there are smeared by 0.05 eV. A mode's diffusivity sums its couplings to the others by the heat flux, and we gave that sum's delta function a Gaussian's standard deviation of 0.27 meV, which is four spacings of the lower half of the modes. The modes have Bose–Einstein statistics, and the structure is frozen at every temperature. Anharmonicity, the long free paths of sound waves, any electrons' heat and a film's interfaces are left out.", "known_error": "It usually reads low, and it failed its check on changes. For about 35 chalcogenide glasses and films at room temperature, it gave a median of about 0.75 of the measured value, and 0.6 to 1.15 for eight in ten. Most bulk selenides read about 0.7, as did Ge₂Sb₂Te₅, the best-measured film, while one laboratory's films and two Te-rich glasses mostly read high. It followed the changes among bulk Ge–Ga–Se glasses, but among like tellurides it did worse than assuming none. Other temperatures are unchecked, and many such glasses soften or crystallise below 600 K.", "at_300_k_w_per_m_k": 0.15, "along_x_y_and_z_at_300_k_w_per_m_k": [0.145, 0.146, 0.158], "by_temperature_w_per_m_k": {"100 K": 0.14, "150 K": 0.146, "200 K": 0.148, "250 K": 0.149, "300 K": 0.15, "400 K": 0.151, "500 K": 0.151, "600 K": 0.151}}, "notes_on_the_results": {"remarks": ["5 of the 6 melts showed Bragg peaks at first, and ended amorphous only when cooled again, faster.", "1 of the 6 melts ended with crystallites or stacked layers, and is left out."]}, "run_times": ["r²SCAN+rVV10 relaxation, perturbation theory and Allen–Feldman sums in our DFT code (103 atoms): 2,930 s on 16 vCPUs (AMD EPYC)."]}